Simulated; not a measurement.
{"formula": "Zr2FeCo", "space_group": "P4/mmm", "property": "orbital make-up of the electronic states", "method": {"name": "r²SCAN, with Löwdin's projections of the states", "program": "our DFT code", "known_error": "In our tests on 61 crystals, our DFT code and VASP agreed within 0.05 eV on a centre and 1 point on a share nine times in ten, but another choice of orbitals often changes a share by 10 to 60% of itself, and typically moves a centre by 0.1 eV, or by 0.3 for an early metal's d and 0.7 for a metal's p."}, "notes": ["Our DFT code projects the states on free atoms' orbitals, made orthogonal by Löwdin's method, and our own script averages over energy, so counts and shares are approximate.", "A shell's centre is the mean energy of the middle 80% of its filled states, over all its element's atoms, and its marks are the means around their 10% and 90% points. Its count includes its share of the bonds, so a formally empty shell has one too.", "Energies are from the Fermi level, and states are counted down to −12 eV, or −17 for Zr 4d. A shell may have gaps between its marks, so its centre is a mean and needn't be a level. Weight in a distant band can pull a mark far out, and the centre too.", "Densities of states are of both spins, and are converged to about 5%, except beside narrow peaks and in dips. Those at the Fermi level are averaged over about 0.1 eV, so beside a steep edge they take in its tail.", "The rest of the states lies in shells that aren't named, such as most elements' outer s, or in no orbital, as between the atoms. Most metals' empty p shells aren't projected on, so their neighbours' counts and shares take in part of that weight.", "The remaining notes are on the crystal's structure and ground state.", "r²SCAN puts the magnetic metals Cr, Fe and Co too low in energy beside many of their compounds, so one that has been made can seem unstable, most of all where that element is among its competing phases.", "r²SCAN can give a metal moments that are too large, or that the real one lacks, and can choose the wrong order."], "values": {"filled_shells": {"Zr 4d": {"electrons_per_atom": 3.2, "centre_eV": -2.23, "lower_mark_eV": -3.9, "upper_mark_eV": -0.6}, "Fe 3d": {"electrons_per_atom": 6.9, "centre_eV": -1.58, "lower_mark_eV": -2.9, "upper_mark_eV": -0.5}, "Co 3d": {"electrons_per_atom": 7.8, "centre_eV": -2.31, "lower_mark_eV": -3.6, "upper_mark_eV": -1.2}}, "states_at_the_fermi_level_per_eV_per_atom": 0.52, "mean_states_per_eV_per_atom_in_ranges_from_the_fermi_level": {"−1.5 to 0 eV": 1.2, "−0.3 to 0 eV": 0.66, "0 to 0.3 eV": 0.54, "0 to 1.5 eV": 0.74}, "shares_at_the_fermi_level_percent": {"Zr 4d": 42, "Fe 3d": 23, "Co 3d": 10, "the rest": 25}, "states_at_the_fermi_level_per_eV_per_atom_of_its_element": {"Zr 4d": 0.43, "Fe 3d": 0.47, "Co 3d": 0.21}}, "structure": {"cell": {"a": 4.528, "c": 3.201}, "sites": [["Zr", "2e", 0, 0.5, 0.5], ["Fe", "1a", 0, 0, 0], ["Co", "1c", 0.5, 0.5, 0]], "relaxed_in": "r²SCAN", "starting_structure": "a calculated one from the Alexandria database"}, "ground_state": {"method": "r²SCAN", "program": "our DFT code", "energy_above_hull_meV_per_atom": 52, "magnetic_order": "ferromagnetic"}, "notes_on_the_results": {"notes": ["Within 1.5 eV of the Fermi level the density of states, per eV and atom and averaged over about 0.1 eV, is highest (2.37) at the lower end of that range. Within 1.5 eV of the Fermi level it is lowest (0.52) at +0.45 eV."]}, "run_times": {"this_property": ["Our DFT code, r²SCAN single point with density of states (4 atoms, 704 k-points, 4,500-point k-mesh for the density of states, spin-polarised): 96 s on 4 vCPUs (Intel Xeon)."]}}